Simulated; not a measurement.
{"formula": "KMgCl3", "space_group": "Pm-3m", "property": "electric field gradients and quadrupole couplings", "method": {"name": "r²SCAN", "program": "dft", "known_error": "In our tests on 74 crystals, 83 quadrupole couplings of various elements lay typically 10% from the measured ones, and within 25% four times in five, though small ones can be far off."}, "notes": ["The gradients are for atoms at rest. Vzz is the tensor's principal value of largest size. A coupling is the size of eQVzz/h, for the isotope's tabulated quadrupole moment Q (Stone, IAEA, INDC(NDS)-0833, 2021).", "The remaining notes are on the crystal's structure and ground state.", "The gap of a halide in r²SCAN is typically 25 to 35% too narrow, by our tests."], "caution": "The crystal's structure or ground state is in some doubt; see the notes after the results.", "structure": {"cell": {"a": 4.967}, "sites": [["K", "1a", 0, 0, 0], ["Mg", "1b", 0.5, 0.5, 0.5], ["Cl", "3c", 0, 0.5, 0.5]], "relaxed_in": "r²SCAN", "starting_structure": "a calculated one from the Materials Cloud three-dimensional crystals database, as copied in the data set Massive Atomic Diversity"}, "values": {"sites": {"K": {"Vzz_1e21_V_per_m2": 0.0}, "Mg": {"Vzz_1e21_V_per_m2": 0.0}, "Cl": {"Vzz_1e21_V_per_m2": 7.89, "asymmetry": 0.0, "Vzz_axis": "along ⟨100⟩ (towards a neighbouring Mg)", "isotope": "35Cl", "quadrupole_coupling_size_MHz": 15.6, "highest_NQR_line_MHz": 7.8}}}, "ground_state": {"method": "r²SCAN", "program": "dft", "energy_above_hull_meV_per_atom": 21, "magnetic_order": "none"}, "notes_on_the_results": {"notes": ["Among the atoms of Cl, Vzz lies along 3 different directions.", "By Löwdin's projections, Cl's p orbital along the axis of Vzz holds 1.87 electrons, and the two across it 1.96 each on average. These counts move charge from anions to cations, so they compare only between sites with like neighbours, and to about 0.03 electron. In our tests an imbalance of under 0.2 electron followed the gradient poorly.", "The remaining notes are on the crystal's structure and ground state.", "The crystal lies 21 meV per atom above another structure of this formula, one from Alexandria in space group Pnma."]}, "run_times": {"this_property": ["r²SCAN single point with electric field gradients (5 atoms, 500 k-points): 4 s on 4 vCPUs (AMD EPYC).", "r²SCAN single point (5 atoms, 500 k-points): 4 s on 4 vCPUs (AMD EPYC).", "Together these used 32 vCPU-seconds."]}}